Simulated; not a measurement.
{"formula": "NdPdBi", "space_group": "F-43m", "property": "electronic permittivity and Born charges", "method": {"name": "HSE06 perturbation theory, with the ions held, on the structure from r²SCAN+rVV10", "program": "our DFT code", "known_error": "In our tests of HSE06 on 19 crystals without moments, the electronic permittivity was typically 2% from the measured one, and at worst 35% too low, but no tested crystal had 4f in the core."}, "notes": ["The indices and the reflectance, at normal incidence, hold well below the gap and above the vibrations, and the polarisability is by Clausius and Mossotti's relation.", "The structure's stability wasn't tested in HSE06.", "The values leave out spin–orbit coupling.", "The remaining notes are on the crystal's structure and ground state.", "Nd is calculated as trivalent, with its 4f electrons held in the core, so their moment and levels are left out. Its PAW file is pslibrary's, regenerated with an added f projector that was set by agreement with VASP.", "The ground state leaves out spin–orbit coupling, which may narrow or close its gap.", "Without spin–orbit coupling, the gap in r²SCAN+rVV10 of a compound of Pb, Bi or Po can be far wider than the real one, as it is in PbTe and Bi₂Te₃."], "caution": "Some of these results are doubtful; see the notes after them.", "structure": {"cell": {"a": 6.785}, "sites": [["Nd", "4a", 0, 0, 0], ["Pd", "4c", 0.25, 0.25, 0.25], ["Bi", "4b", 0.5, 0.5, 0.5]], "relaxed_in": "r²SCAN+rVV10", "starting_structure": "a calculated one from the Materials Project"}, "values": {"electronic_permittivity": 18.2, "refractive_index": 4.26, "principal_refractive_indices": [4.263, 4.263, 4.263], "birefringence": 0.0, "reflectance_below_the_gap": 0.384, "electronic_polarisability_Å3_per_formula_unit": 15.9, "electronic_permittivity_tensor": [[18.2, 0, 0], [0, 18.2, 0], [0, 0, 18.2]], "born_charges_e": [{"site": "Nd", "mean": 2.47}, {"site": "Pd", "mean": -1.47}, {"site": "Bi", "mean": -1.01}]}, "ground_state": {"method": "r²SCAN+rVV10", "program": "our DFT code", "energy_above_hull_meV_per_atom": 0, "magnetic_order_without_4f_moments": "none"}, "notes_on_the_results": {"notes": ["Where the gap without exact exchange is narrow or closed, as it is here, HSE06's electronic permittivity can be far off.", "The remaining notes are on the crystal's structure and ground state.", "Learned potentials relaxed some other structures of this formula and put them higher, and DFT didn't calculate them, so one may still be lower.", "A further run in VASP shows that spin–orbit coupling may open, close or invert a gap in the ground state."]}, "run_times": {"this_property": ["Our DFT code, HSE06 single point (3 atoms, 5×5×5 k-mesh): 16 s on 16 vCPUs (AMD EPYC).", "Our DFT code, HSE06 DFPT permittivity and Born charges with their ground state (3 atoms, 5×5×5 k-mesh, 8×8×8 non-uniform k-mesh for the field's response in a reduced basis, 3×3×3 k-mesh for the exact exchange in that response): 2.1 min on 16 vCPUs (AMD EPYC).", "Together these used 37 vCPU-minutes."]}}